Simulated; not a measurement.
{"formula": "MgAl2Te4", "space_group": "R-3m", "property": "band gap", "method": {"name": "HSE06, without phonons or spin–orbit coupling, but for the values that name the coupling", "program": "dft", "known_error": "In our tests on 150 semiconductors to which it gave 1 to 4 eV, HSE06 missed the measured gap by 0.3 eV on average, and was up to about 1 eV too narrow in ionic ones."}, "notes": ["HSE06's band edges were sought on its k-mesh, at points where the ground state's bands lie at or near their edges, and where its own levels pointed to a narrower gap. So a place that symmetry doesn't fix is usually taken from those bands, and is only rough.", "The change that spin–orbit coupling makes to the gap is from HSE06 made self-consistent with it.", "In our tests on 16 gaps under 4 eV, HSE06 with the coupling was 0.2 eV narrower than measured on average, and it can be 1 eV narrower in an ionic crystal.", "Coordinates of k are in the reciprocal axes of the conventional cell."], "caution": "The crystal's structure or ground state is in some doubt; see the notes after the results.", "structure": {"cell": {"a": 4.218, "c": 42.175}, "sites": [["Mg", "3a", 0, 0, 0], ["Al", "6c", 0, 0, 0.237], ["Te", "6c", 0, 0, 0.1243], ["Te", "6c", 0, 0, 0.2966]], "relaxed_in": "r²SCAN+rVV10", "starting_structure": "a calculated one from the Alexandria database"}, "values": {"band_gap_eV": 1.43, "gap_type": "indirect", "valence_top_at": "near k = (0, 0.06, 0.5)", "conduction_bottom_at": "near k = (0.46, 0, 0.81)", "least_direct_gap_eV": 1.46, "least_direct_gap_at": "Γ", "band_gap_with_spin_orbit_eV": 1.15, "gap_type_with_spin_orbit": "indirect, but nearly direct", "least_direct_gap_with_spin_orbit_eV": 1.17}, "ground_state": {"method": "r²SCAN+rVV10", "program": "dft", "energy_above_hull_meV_per_atom": 32, "band_gap_eV": 1.09, "band_gap_with_spin_orbit_eV": 0.84, "magnetic_order": "none"}, "notes_on_the_results": {"notes": ["The remaining notes are on the crystal's structure and ground state.", "The crystal lies 32 meV per atom above another structure of this formula, one built by analogy with a form of ZnAl₂Te₄, in space group I-4."]}, "run_times": {"this_property": ["HSE06 single point with band energies, 2 runs (7 atoms): 6 s (16 k-points, bands at 3 k-points) and 19 s (100 k-points, bands at 4 k-points) on 16 vCPUs.", "HSE06+SOC single point with band energies (7 atoms, 16 k-points, bands at 3 k-points): 60 s on 16 vCPUs (Intel Xeon).", "Together these used 23 vCPU-minutes."]}}